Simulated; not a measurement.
{"material": "amorphous Fe₈₄B₁₁Co₅", "nominal_atomic_percent": {"B": 11.0, "Co": 5.0, "Fe": 84.0}, "how_its_cells_were_made": "The learned potential PET-OMat-S 1.0 cooled 4 melts of about 100 atoms (starting temperature 2500 to 2600 K) at 69 to 200 K/ps, with its pressure corrected to DFT's, to 45% of their starting temperature, and then to 300 K in a few ps. VASP, in r²SCAN at one k-point, with collinear spin from a ferromagnetic start, then relaxed each glass's atoms and volume at 0 K. So fast a quench leaves more disorder than a real glass has, and the composition may really crystallise or unmix.", "cell": "Number 2 of 4. One cell's values scatter about the glass's.", "atoms_in_the_cell": {"B": 11, "Co": 5, "Fe": 84}, "structure": {"method": "A learned potential's quench, relaxed in r²SCAN by VASP.", "cubic_cell_side_angstrom": 10.387, "positions_angstrom": {"B": [[6.3, 9.14, 3.53], [6.6, 7.37, 6.26], [0.44, 1.49, 3.88], [0.04, 6.12, 2.98], [8.04, 2.16, 5.32], [9.35, 8.96, 1.81], [6.05, 4.36, 7.45], [3.25, 7.69, 6.28], [9.57, 8.95, 5.14], [8.84, 5.16, 8.56], [0.49, 8.93, 9.16]], "Co": [[9.53, 4.97, 0.15], [7.67, 3.67, 4.06], [1.85, 7.37, 2.64], [1.79, 2.43, 8.52], [3.63, 1.78, 7.26]], "Fe": [[1.3, 5.1, 8.62], [3.09, 4.75, 10.19], [4.35, 1.29, 1.27], [9.62, 7.07, 8.66], [3.51, 6.67, 4.41], [4.4, 0.18, 9.27], [0.92, 3.24, 0.13], [2.0, 2.87, 3.88], [6.69, 7.14, 4.12], [5.27, 5.43, 9.22], [7.68, 0.88, 6.85], [5.01, 3.75, 1.13], [1.62, 0.09, 8.18], [2.44, 0.77, 2.87], [0.32, 9.76, 3.37], [2.67, 3.0, 1.62], [7.33, 3.9, 1.63], [7.17, 6.08, 7.87], [3.9, 2.6, 9.66], [2.75, 9.05, 4.2], [6.56, 1.64, 2.37], [9.87, 3.4, 8.65], [4.69, 10.32, 3.22], [5.91, 2.31, 8.15], [2.26, 0.88, 0.16], [8.19, 5.84, 2.48], [4.92, 6.03, 6.36], [0.44, 1.44, 1.74], [10.16, 5.34, 6.77], [3.68, 4.16, 5.1], [8.39, 0.32, 1.03], [6.37, 1.87, 0.07], [1.37, 5.08, 4.25], [7.11, 5.34, 5.64], [10.06, 3.9, 2.51], [1.63, 1.29, 5.73], [9.24, 7.71, 3.53], [10.31, 0.75, 9.69], [5.69, 4.88, 3.6], [4.55, 2.64, 3.37], [0.81, 7.29, 4.94], [9.39, 0.57, 5.12], [5.12, 8.18, 7.74], [8.07, 3.55, 7.0], [7.52, 9.14, 5.5], [9.59, 9.5, 7.47], [6.8, 10.15, 9.24], [3.3, 9.7, 6.81], [8.89, 8.86, 10.06], [5.9, 2.93, 5.77], [9.29, 5.39, 4.58], [1.29, 7.78, 7.54], [5.47, 8.01, 10.12], [1.03, 9.47, 5.88], [0.86, 9.31, 0.93], [3.8, 4.15, 7.66], [6.49, 0.81, 4.62], [2.81, 8.82, 9.44], [5.83, 6.03, 1.37], [7.4, 8.09, 1.71], [8.84, 1.83, 3.13], [8.95, 2.59, 0.61], [5.54, 0.17, 6.91], [9.86, 7.05, 1.2], [3.5, 5.11, 2.6], [5.95, 9.89, 1.21], [2.29, 5.85, 6.37], [7.7, 6.5, 10.19], [5.0, 8.67, 5.25], [3.37, 9.34, 1.35], [9.99, 3.11, 5.11], [8.28, 1.64, 8.92], [4.8, 7.85, 2.64], [8.81, 7.26, 6.13], [1.36, 5.32, 1.48], [1.57, 3.57, 6.48], [3.46, 6.91, 0.73], [10.13, 1.58, 7.16], [3.96, 1.08, 5.11], [8.17, 9.85, 3.29], [7.28, 3.99, 9.46], [7.5, 8.44, 7.91], [1.27, 7.09, 10.05], [3.35, 6.65, 8.42]]}}, "density": {"method": "The volume that VASP's r²SCAN gave after the learned potential's quench.", "known_error": "Against 31 measured amorphous metals it was 3% high on average, and its root-mean-square error in a change was 9%.", "g_per_cm3": 7.56}}